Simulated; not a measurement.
{"formula": "Ga2O3", "space_group": "C2/m", "property": "a dopant's or impurity's charge states, levels and formation energy", "of": {"defect": "interstitial Zn"}, "series": ["Guests between the atoms in Ga2O3 (C2/m)", "Zn between the atoms in different crystals"], "results": {"r²SCAN": {"method": {"name": "r²SCAN supercell at one k-point, searched from several starting structures in PBEsol, corrected for its size, and set against HSE06's band edges, with the energies of the states that are stable or nearly so from a larger supercell of 160 atoms", "program": "VASP 6.6.1 for the supercells and the alignment of the band edges, and our DFT code for the host's permittivities, gap in HSE06 and competing phases, with our own scripts for the search, the relaxations and the size correction", "known_error": "As it's run here, against 10 measured levels of interstitials (all in Si or Ge), this method was 0.08 eV off on average, or 7% of the gap (18% at worst), where guessing mid-gap is 27% off. Any that it didn't find in the gap (2) count as at its edge. That passed our mark. The tests of the method as it's run here weren't blind: the calculation, and our rules for which values count, were refined after results on those cases had been seen, though nothing was fitted to them. Formation energies were checked only for 8 interstitial 3d metals in Si, and were 0.43 eV (16%) from measured ones on average, and mostly too low.", "formation_energies": "They are VASP's, all lowered by 0.21 eV, which is our DFT code's difference from it on single points at a charge of +2, each with its own elements. That is because VASP's PAW files here are lighter."}, "values": {"host_band_gap_in_HSE06_eV": 4.2, "stable_charges": [2, 1, 0], "further_charges_may_be_stable": true, "transition_levels": [{"charges": "+2/+1", "rests_on": "a hydrogen-like model with r²SCAN's band mass", "above_valence_band_eV": 4.08, "below_conduction_band_eV": 0.12, "kind": "shallow donor"}, {"charges": "+1/0", "rests_on": "a hydrogen-like model with r²SCAN's band mass", "above_valence_band_eV": 4.17, "below_conduction_band_eV": 0.03, "kind": "shallow donor"}], "formation_energy_with_fermi_level_at_valence_band_top_eV": {"+2": -3.52, "+1": 0.56, "0": 4.72}, "formation_energy_with_fermi_level_in_mid_gap_eV": 0.68, "growth_for_these_energies": {"favours_the_defect": "most", "chemical_potentials_from_elements_at_0_K_eV": {"Zn": -0.3}, "in_equilibrium_with": ["solid GaO from our own calculations", "solid ZnGa₂O₄ from the Materials Project"]}}, "bader_charges": {"method": "Bader's partition of r²SCAN's density in our DFT code, on VASP's structures and spins, in units of e. They are usually much smaller than formal charges.", "by_the_cell's_charge": {"+2": {"guest": 1.3, "nearest_neighbours": [{"element": "O", "count": 3, "mean_charge": -1.3, "in_the_perfect_crystal": -1.33}]}}}, "second_code": {"method": "Our DFT code repeated the stable states in r²SCAN as single points on VASP's structures and spins, with its own PAW files and its own energies of the elements. It then searched each for a lower electronic state, with the spin free and the atoms held. The structures, the band edges, any change in a larger supercell and any hydrogen-like estimate are taken from the first calculation, so those aren't checked.", "formation_energy_from_the_elements_in_mid_gap": {"dft_eV": 0.38, "difference_as_percent": -35.5}, "search_by_charge": {"+2": "It found no state more than 0.05 eV lower."}}}, "HSE06": {"method": {"name": "HSE06 supercell at one k-point, with the atoms relaxed from where r²SCAN left them after a search in PBEsol, and corrected for its size, with r²SCAN's changes of energy in a larger supercell of 160 atoms", "program": "Our DFT code, after the semilocal runs in VASP 6.6.1, with our own scripts for the search, the relaxations and the size correction", "known_error": "As it's run here, against 9 measured levels of interstitials (all in Si or Ge), this method was 0.13 eV off on average, or 12% of the gap (28% at worst), where guessing mid-gap is 26% off. Any that it didn't find in the gap (2) count as at its edge. That missed our pass mark, since it lacked over a fifth of the levels. It gave no value for 1 more. The tests of the method as it's run here weren't blind: the calculation, and our rules for which values count, were refined after results on those cases had been seen, though nothing was fitted to them."}, "values": {"host_band_gap_eV": 4.21, "stable_charges": [2, 1, 0], "further_charges_may_be_stable": true, "transition_levels": [{"charges": "+2/+1", "rests_on": "a hydrogen-like model with r²SCAN's band mass", "above_valence_band_eV": 4.08, "below_conduction_band_eV": 0.12, "kind": "shallow donor"}, {"charges": "+1/0", "rests_on": "a hydrogen-like model with r²SCAN's band mass", "above_valence_band_eV": 4.17, "below_conduction_band_eV": 0.03, "kind": "shallow donor"}]}}, "DD-RSH-CAM": {"method": {"name": "DD-RSH-CAM supercell at one k-point, with the atoms relaxed from where r²SCAN left them after a search in PBEsol, and corrected for its size, with r²SCAN's changes of energy in a larger supercell of 160 atoms", "program": "Our DFT code, after the semilocal runs in VASP 6.6.1, with our own scripts for the search, the relaxations and the size correction", "known_error": "As it's run here, against 9 measured levels of interstitials (all in Si or Ge), this method was 0.23 eV off on average, or 20% of the gap (54% at worst), and mostly too high, where guessing mid-gap is 26% off. Any that it didn't find in the gap (2) count as at its edge. That missed our pass mark, since it lacked over a fifth of the levels. It gave no value for 1 more. The tests of the method as it's run here weren't blind: the calculation, and our rules for which values count, were refined after results on those cases had been seen, though nothing was fitted to them."}, "values": {"host_band_gap_eV": 5.72, "stable_charges": [2, 1, 0], "further_charges_may_be_stable": true, "transition_levels": [{"charges": "+2/+1", "rests_on": "a hydrogen-like model with r²SCAN's band mass", "above_valence_band_eV": 5.6, "below_conduction_band_eV": 0.12, "kind": "shallow donor"}, {"charges": "+1/0", "rests_on": "a hydrogen-like model with r²SCAN's band mass", "above_valence_band_eV": 5.69, "below_conduction_band_eV": 0.03, "kind": "shallow donor"}]}}}, "formation_energy_from_the_elements_in_mid_gap": {"about": "The guest comes from its element at 0 K, and any atom that it replaces returns to its own, so no compound limits their chemical potentials. The Fermi level is in the middle of HSE06's gap, and each method has its own lowest charge there. The elements have r²SCAN's structures and magnetic orders in each method, but for weak moments and moves worth under 0.05 eV, and any change that r²SCAN found in a larger supercell is added in each. Unless it's noted otherwise, the r²SCAN and rev-vdW-DF2 values are VASP's, shifted by our DFT code's difference from it on single points in r²SCAN. The HSE06 value comes from the same code and supercells as its levels, with no dispersion forces. The rev-vdW-DF2 value comes from single points in VASP on r²SCAN's structures and spins, at each charge within 0.5 eV of the lowest in r²SCAN. HSE06's and rev-vdW-DF2's formation energies haven't been checked against measurements. The shift of VASP's values is 0.21 eV downwards.", "r²SCAN": {"program": "VASP, shifted towards our DFT code", "charge": 2, "energy_eV": 0.38}, "HSE06": {"program": "our DFT code", "charge": 2, "energy_eV": 0.45, "by_charge_with_fermi_level_at_valence_band_top_eV": {"+2": -3.75}}, "rev-vdW-DF2": {"program": "VASP, shifted towards our DFT code", "charge": 2, "energy_eV": 0.54}, "agreement": {"on_the_sign": "they agree", "spread_eV": 0.16, "spread_as_percent_of_the_mean_size": 35}}, "explaining_quantities": {"about": "These are for the first supercell, and the charges that came out stable, except those whose energy is only an estimate. Each functional relaxes from the last one's structure, and stops once it's predicted to gain under 8 meV more (16 in r²SCAN, after its first step), so distances may be a few hundredths of an Å off its own minimum, or still the last one's. One k-point can split bonds that should be equal, by as much as 6% for a soft centre in a narrow gap, and so a splitting of that size doesn't show a real distortion. A guest's move off its site may be false too. Orbitals are Kohn–Sham ones at the supercell's one k-point, which misses the band edges, and count from that functional's own valence-band top with no correction for the cell's charge, so they aren't transition levels. The nearest atoms needn't all be bonded.", "host_band_edges_on_r²SCAN's_structure_with_the_mean_potentials_aligned": {"r²SCAN": {"valence_band_top_eV": 0.0, "conduction_band_bottom_eV": 3.0}, "HSE06": {"valence_band_top_eV": -0.86, "conduction_band_bottom_eV": 3.34}}, "host_static_permittivity_in_r²SCAN_principal_values": [10.1, 10.5, 12.4], "r²SCAN": {"moments_and_shares": "within VASP's atomic spheres", "by_charge": {"+2": {"nearest_atoms_Å": {"O": [1.83, 1.92, 1.93, 2.26]}, "largest_move_of_a_host_atom_Å": 1.62, "the_cell's_moment_μB": 0, "highest_filled_orbital": {"eV": -0.07, "percent_on_the_guest": 0}, "lowest_empty_orbital": {"eV": 3.65, "percent_on_the_guest": 2}}}}, "HSE06": {"moments_and_shares": "Hirshfeld's and Voronoi's, in our DFT code", "by_charge": {"+2": {"nearest_atoms_Å": {"O": [1.82, 1.91, 1.92, 2.26]}, "largest_move_of_a_host_atom_Å": 1.65, "the_cell's_moment_μB": 0, "highest_filled_orbital": {"eV": -0.08, "percent_on_the_guest": 0}, "lowest_empty_orbital": {"eV": 4.87, "percent_on_the_guest": 2}}}}, "DD-RSH-CAM": {"moments_and_shares": "Hirshfeld's and Voronoi's, in our DFT code", "by_charge": {"+2": {"nearest_atoms_Å": {"O": [1.83, 1.91, 1.93, 2.26]}, "largest_move_of_a_host_atom_Å": 1.68, "the_cell's_moment_μB": 0, "highest_filled_orbital": {"eV": -0.1, "percent_on_the_guest": 0}, "lowest_empty_orbital": {"eV": 6.41, "percent_on_the_guest": 2}}}}}, "structure": {"host": {"relaxed_in": "r²SCAN", "relaxed_by": "our DFT code", "cell": {"a": 12.256, "b": 3.04, "c": 5.809, "beta": 103.81}, "sites": [["Ga", "4i", 0.0905, 0, 0.2948], ["Ga", "4i", 0.3413, 0, 0.1856], ["O", "4i", 0.1642, 0, 0.6091], ["O", "4i", 0.1733, 0, 0.0635], ["O", "4i", 0.4963, 0, 0.7562]], "starting_structure": "a measured one from the Crystallography Open Database"}, "defect_in_r²SCAN": {"supercell_vectors_Å": [[7.517, 1.52, -5.638], [-6.128, 7.599, -0.002], [4.74, 7.599, 5.643]], "the_16_nearest_atoms_from_the_guest_by_charge_Å": {"+2": [["O", -1.32, -0.03, -1.27], ["O", 0.69, 1.6, 0.8], ["O", 0.7, -1.62, 0.78], ["O", -1.52, 0.0, 1.67], ["Ga", 2.08, -0.02, -1.72], ["Ga", -0.6, -1.59, 2.14], ["O", 1.18, 1.53, -1.95], ["Ga", -0.64, 1.61, 2.15], ["O", 1.19, -1.58, -1.95], ["O", 2.95, -0.02, -0.07], ["Ga", -2.23, 1.54, -1.37], ["Ga", -2.24, -1.6, -1.34], ["Ga", 0.83, 3.0, -0.66], ["Ga", 0.82, -3.05, -0.65], ["O", -1.08, 2.95, -1.03], ["Ga", 2.6, 1.52, 1.43]]}}}, "notes": {"on all the methods": ["Charges from +2 to 0 were calculated, in a supercell of 80 atoms whose images lie 9.5 Å apart. There, at one mean-value k-point, away from Γ, VASP relaxed 33 defect structures with PBEsol, and then, with r²SCAN, the best at each charge that the defect held. A relaxation stops, often at its first step in the second functional, once it is predicted to gain under 4 meV more in the first or 8 meV in the second (16 after its first step), and that gain is counted. One that runs out of steps may have up to 50 meV left. The size correction (after Kumagai and Oba) uses a static permittivity of 10.1 to 12.5 by axis. Of the structures in PBEsol, 12 began from random places, at a charge of +2. Where PBEsol left other forms near the best there, the lowest few were relaxed in r²SCAN too. That stage found no clearly lower state that is counted. Since the first supercell's size can decide between close structures, one more of them, at a charge of +2, was relaxed in r²SCAN in a larger one too. For the charge +2 such a structure lies 0.16 eV (4% of HSE06's gap) below the earlier choice there, and about level with it in the first supercell. It takes that one's place in both cells. A structure that was replaced didn't go on to the hybrids, in which it could be the lower.", "No run was made at a negative charge, since the search stops where PBEsol shows no level of the defect's own for more electrons, so such a state isn't ruled out.", "Only its likeliest places and some random ones were calculated, so a lower one may have been missed.", "A guest that takes a host atom's site, and leaves that atom between the others, can count as this defect too, but the search often misses such forms. The values aren't compared with those of the two as separate defects, which may cost less.", "Only the nearest neighbours are listed, so longer bonds may be left out.", "Every value leaves out spin–orbit coupling, which in r²SCAN hardly changes the host's gap.", "The host was relaxed with its symmetry kept. On a coarser k-mesh that both codes took, VASP's gap with the supercell's PAW files differs from our DFT code's in HSE06 by −0.022 eV (−0.5%), and in DD-RSH-CAM by −0.020 eV (−0.4%).", "DD-RSH-CAM's share of exact exchange comes from the electronic permittivity in r²SCAN, and wasn't made self-consistent. Fitted to the screening in the random-phase approximation on r²SCAN's bands, its inverse range is 1.48 Å⁻¹.", "The search can still miss a lower structure. In 91 settled defects of a random sample, twelve further random starting structures at each charge that they held lowered the least energy at some Fermi level by over 0.1 eV in 11, in r²SCAN's first supercell. The median of those falls was 0.4 eV (17% of the gap), and the largest 1.9 eV. Counting unstable charges too, 27 of 424 states fell by over 0.1 eV. This record's values include no such further random structures.", "To scale any error here, 0.1 eV is 2.4% of this crystal's gap in HSE06. The tests and other runs of ours that the methods' notes cite mostly used earlier builds of the programs."], "on r²SCAN": ["Aligned by the mean electrostatic potential, HSE06's valence-band top lies 0.86 eV below r²SCAN's, and its conduction-band bottom 0.34 eV above r²SCAN's, whose gap is 3.00 eV with the supercell's settings. Unless it is said below, a deep level stays put while those edges move, so its depth changes by that edge's shift.", "With r²SCAN, VASP also relaxed the states that are stable or nearly so in a larger supercell, of 160 atoms whose images lie 12.2 Å apart, and corrected them likewise. That changed their energies by −0.08 eV at +2. The results include those changes, while the structures are the first cell's. Any other charge takes the change of the nearest one that was repeated, or of that one's earlier structure where the larger cell chose another. Counting from the valence-band top, and with the structures that the larger cell chose, the first cell alone gave (+2/+1) shallow, about 0.12 eV from the conduction-band bottom by a hydrogen-like model; (+1/0) shallow, about 0.03 eV from the conduction-band bottom by a hydrogen-like model.", "The level (+2/+1) is shallow: no deeper state of its electron was found by a search that began in PBEsol, and a hydrogen-like model with a calculated band mass of 0.26 free-electron masses binds it by roughly 0.12 eV. The level (+1/0) is shallow: no deeper state of its electron was found by a search that began in PBEsol, and a hydrogen-like model with a calculated band mass of 0.26 free-electron masses binds it by roughly 0.03 eV.", "At a charge of +2, it has 3 O at 1.83 to 1.93 Å, and one Ga atom has moved 1.6 Å away from it.", "From its element at 0 K, whatever else that would form, it costs 0.30 eV less.", "O₂ is taken as no richer than at 1000 K and 1 bar, and all else is at 0 K. With the Fermi level less than 1.76 eV above the valence-band top its energy is below zero, so it would form until it had pushed the Fermi level back.", "HSE06 often makes so wide a gap too narrow, by a few tenths of an eV or, in the widest, by over 2 eV, so levels may lie further from one edge or both than is given, and one just inside the true gap may be missed. The edges' error also passes into the formation energies of charged states, and of those with a shallow or localised carrier.", "The chemical potentials rest on energies at 0 K in r²SCAN, by our DFT code, of the elements, the host and any competing phases, each relaxed within its symmetry and searched for lower magnetic states in small cells. Those phases were picked from lists of known and predicted crystals by earlier calculations and learned potentials' estimates, so one may have been missed. Unmeasured cells that seem to be only the host with a little of the guest weren't counted.", "The potentials depend on a compound of which our lists have no measured structure. If it isn't really so stable, the defect would usually cost less."], "on HSE06": ["Our DFT code then relaxed the perfect cell and two of the defect's structures in HSE06, on the same lattice. The perfect cell's atoms moved by up to 0.02 Å, which gained 0.03 eV, and the defect's structures were given the same moves beforehand. The valence-band top and the gap of 4.21 eV are HSE06's by our DFT code for the crystal's own cell, whose atoms were relaxed likewise, but on a k-mesh and with its symmetry kept. That widened the gap by 0.01 eV.", "At each structure's end our DFT code searched for a lower electronic state, with the net spin free. The atoms were held in that search, so it can miss a state that is lower only once they have moved. For the states that count it found none more than 0.03 eV lower.", "With r²SCAN, VASP also relaxed the states that are stable or nearly so in a larger supercell, of 160 atoms whose images lie 12.2 Å apart, and corrected them likewise. That changed their energies by −0.08 eV at +2. HSE06 wasn't run in that cell, and its energies at those charges are given the same changes. Any other charge takes the change of the nearest one that was repeated, or of that one's earlier structure where the larger cell chose another.", "As the Fermi level rises through the gap, the defect's charge goes from +2 to +1, then 0. (+2/+1) is shallow: no deeper state of its electron was found, and a hydrogen-like model with a calculated band mass of 0.26 free-electron masses binds it by roughly 0.12 eV. (+1/0) is shallow: no deeper state of its electron was found, and a hydrogen-like model with a calculated band mass of 0.26 free-electron masses binds it by roughly 0.03 eV. No negative state was found to be stable in the gap.", "Counting from the valence-band top, the study from r²SCAN's energies, in HSE06's gap of 4.20 eV on r²SCAN's structure, has (+2/+1) shallow, about 0.12 eV from the conduction-band bottom by a hydrogen-like model; (+1/0) shallow, about 0.03 eV from the conduction-band bottom by a hydrogen-like model.", "At a charge of +2, it has 3 O at 1.82 to 1.92 Å, and one Ga atom has moved 1.6 Å away from it.", "The defect's own relaxation in HSE06 gained 0.05 eV at +2 and 0.19 eV at +1.", "A shallow level's depth isn't the hybrid's own, since the model takes the mass and permittivity that the study in r²SCAN used. HSE06 often makes so wide a gap too narrow, by a few tenths of an eV or, in the widest, by over 2 eV, so levels may lie further from one edge or both than is given, and one just inside the true gap may be missed."], "on DD-RSH-CAM": ["Our DFT code then relaxed the perfect cell and two of the defect's structures in DD-RSH-CAM, on the same lattice. The perfect cell's atoms moved by up to 0.06 Å, which gained 0.18 eV, and the defect's structures were given the same moves beforehand. The valence-band top and the gap of 5.72 eV are DD-RSH-CAM's by our DFT code for the crystal's own cell, whose atoms were relaxed likewise, but on a k-mesh and with its symmetry kept. That widened the gap by 0.04 eV. DD-RSH-CAM's share of exact exchange falls from 100% at short range to 26% at long range, which is the inverse of the crystal's electronic permittivity, and is half way between at 0.3 Å.", "At each structure's end our DFT code searched for a lower electronic state, with the net spin free. The atoms were held in that search, so it can miss a state that is lower only once they have moved. For the states that count it found none more than 0.03 eV lower.", "With r²SCAN, VASP also relaxed the states that are stable or nearly so in a larger supercell, of 160 atoms whose images lie 12.2 Å apart, and corrected them likewise. That changed their energies by −0.08 eV at +2. DD-RSH-CAM wasn't run in that cell, and its energies at those charges are given the same changes. Any other charge takes the change of the nearest one that was repeated, or of that one's earlier structure where the larger cell chose another.", "As the Fermi level rises through the gap, the defect's charge goes from +2 to +1, then 0. (+2/+1) is shallow: no deeper state of its electron was found, and a hydrogen-like model with a calculated band mass of 0.26 free-electron masses binds it by roughly 0.12 eV. (+1/0) is shallow: no deeper state of its electron was found, and a hydrogen-like model with a calculated band mass of 0.26 free-electron masses binds it by roughly 0.03 eV. No negative state was found to be stable in the gap.", "Counting from the valence-band top, the study from r²SCAN's energies, in HSE06's gap of 4.2 eV, has (+2/+1) shallow, about 0.12 eV from the conduction-band bottom by a hydrogen-like model; (+1/0) shallow, about 0.03 eV from the conduction-band bottom by a hydrogen-like model.", "At a charge of +2, it has 3 O at 1.83 to 1.93 Å, and one Ga atom has moved 1.7 Å away from it.", "The defect's own relaxation in DD-RSH-CAM gained 0.17 eV at +2 and 0.38 eV at +1.", "A shallow level's depth isn't the hybrid's own, since the model takes the mass and permittivity that the study in r²SCAN used. In our tests on oxides of Zn, Cd or main-group metals, DD-RSH-CAM's gap was usually wider than the measured one, in nine of them by 0.7 eV on average. So this gap may be too wide, and levels may lie nearer one edge or both than is given."]}, "run_times": ["HSE06 single point, with a search for lower states, in our DFT code (80 atoms): 228 s on 8 vCPUs (AMD EPYC).", "HSE06 relaxation, with a search for lower states, in our DFT code, 2 runs (80 to 81 atoms): 163 to 1,127 s each on 8 vCPUs (AMD EPYC, Intel Xeon).", "HSE06 band edges of the host in our DFT code (10 atoms): 18 s on 16 vCPUs (AMD EPYC).", "HSE06 relaxation of the host's own cell in our DFT code (10 atoms): 97 s on 8 vCPUs (Intel Xeon).", "HSE06 band edges of the host in our DFT code (10 atoms): 29 s on 8 vCPUs (AMD EPYC).", "HSE06 relaxation, with a search for lower states, in our DFT code (81 atoms): 18 s on one H200.", "DD-RSH-CAM single point, with a search for lower states, in our DFT code (80 atoms): 378 s on 8 vCPUs (AMD EPYC).", "DD-RSH-CAM relaxation, with a search for lower states, in our DFT code, 2 runs (80 to 81 atoms): 300 to 722 s each on 8 vCPUs (AMD EPYC).", "DD-RSH-CAM band edges of the host in our DFT code (10 atoms): 24 s on 16 vCPUs (AMD EPYC).", "DD-RSH-CAM relaxation of the host's own cell in our DFT code (10 atoms): 240 s on 8 vCPUs (Intel Xeon).", "DD-RSH-CAM band edges of the host in our DFT code (10 atoms): 210 s on 8 vCPUs (Intel Xeon).", "DD-RSH-CAM relaxation, with a search for lower states, in our DFT code (81 atoms): 32 s on one H100.", "HSE06 single point of a reference in our DFT code (2 atoms): 28 s on 8 vCPUs (AMD EPYC).", "r²SCAN single point, with a search for lower states, in our DFT code, 2 runs (80 to 81 atoms): 55 to 83 s each on 8 vCPUs (AMD EPYC, Intel Xeon).", "r²SCAN single point of a reference in our DFT code (2 atoms): 6 s on 8 vCPUs (AMD EPYC)."]}